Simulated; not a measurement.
{"formula": "LaAgO2", "space_group": "R-3m", "property": "spin–orbit splittings at the band edges", "method": {"name": "r²SCAN with spin–orbit coupling", "program": "dft", "known_error": "In our tests on 11 semiconductors with no atom heavier than tellurium, r²SCAN's split-off energies were typically 5% under the measured ones (in Carrier and Wei, arXiv:cond-mat/0403409), while its gaps are usually too narrow, and its spin splittings have had only one test against measurement (Sakano et al., arXiv:1205.3005)."}, "notes": ["The bands, and so the gap, were made self-consistent with spin–orbit coupling, with no atom moved.", "The crystal has an inversion, which with time reversal keeps every level twofold, so no band's spins are split.", "Coordinates of k are in the reciprocal axes of the conventional cell.", "The remaining notes are on the crystal's structure and ground state.", "r²SCAN puts Cu's and Ag's filled d levels too high, so such a compound's gap is typically 0.8 to 1.5 eV too narrow, and can close."], "structure": {"cell": {"a": 3.82, "c": 18.46}, "sites": [["Ag", "3a", 0, 0, 0], ["La", "3b", 0, 0, 0.5], ["O", "6c", 0, 0, 0.1105]], "relaxed_in": "r²SCAN", "starting_structure": "a calculated one from the Materials Project"}, "values": {"r²SCAN_gap_without_the_coupling_eV": 3.31, "r²SCAN_gap_with_the_coupling_eV": 3.21, "valence_top_at": "zone-boundary point k = (0.5, 0, 0.5)", "conduction_bottom_at": "Γ", "valence_spin_splitting_meV": 0, "valence_spin_splitting_coefficient_α_eV_Å": 0, "conduction_spin_splitting_meV": 0, "conduction_spin_splitting_coefficient_α_eV_Å": 0}, "ground_state": {"method": "r²SCAN", "program": "dft", "energy_above_hull_meV_per_atom": 23, "magnetic_order": "none"}, "notes_on_the_results": {"notes": ["Without the coupling, neither edge is a threefold level that lies clear of the other bands, so no split-off energy is given."]}, "run_times": {"this_property": ["r²SCAN+SOC single point with band energies (4 atoms, 108 k-points, with a search for the band edges over many further k-points): 8 s on 4 vCPUs (AMD EPYC)."]}}